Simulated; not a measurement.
{"formula": "Sc6PTe5", "space_group": "C2/m", "property": "electric field gradients and quadrupole couplings", "method": {"name": "r²SCAN", "program": "dft", "known_error": "In our tests on 74 crystals, none a known magnet or with a U, 83 quadrupole couplings lay typically 10% from the measured ones, but small ones can be far off, and in four salts with nearly degenerate d orbitals Fe's Mössbauer splittings were mostly 1.6 to 3 times too large."}, "notes": ["The gradients are for atoms at rest. Vzz is the tensor's principal value of largest size. A coupling is the size of eQVzz/h, for the isotope's tabulated quadrupole moment Q (Stone, IAEA, INDC(NDS)-0833, 2021). A site's number counts its element's sites in the structure's order.", "Spin–orbit coupling is left out, which can move the gradients at and beside Te. In our tests it moved some heavy elements' by next to nothing, and Bi's in Bi₂Se₃ by over half.", "The gradients are those of the magnetic state, whose order, uneven filling of the orbitals or slight distortion can give a site a gradient or an asymmetry that the structure's symmetry forbids. Where it makes a site's atoms differ, the largest is given. An NQR line leaves out the hyperfine field of that order, which would split it."], "caution": "Some of these results are doubtful; see the notes after them.", "structure": {"cell": {"a": 7.133, "b": 12.353, "c": 7.096, "beta": 109.42}, "sites": [["Sc", "4i", 0.2115, 0, 0.7725], ["Sc", "8j", 0.2173, 0.1443, 0.2212], ["P", "2a", 0, 0, 0], ["Te", "2d", 0, 0.5, 0.5], ["Te", "4g", 0, 0.3347, 0], ["Te", "4h", 0, 0.1753, 0.5]], "relaxed_in": "r²SCAN", "starting_structure": "a guess, made by putting other elements into another crystal's structure, and relaxing or resizing it with learned potentials"}, "values": {"sites": {"Sc1": {"Vzz_1e21_V_per_m2": -1.69, "asymmetry": 0.21, "Vzz_axis": "towards a neighbouring P", "isotope": "45Sc", "quadrupole_coupling_size_MHz": 9.0, "highest_NQR_line_MHz": 1.92}, "Sc2": {"Vzz_1e21_V_per_m2": -1.74, "asymmetry": 0.12, "Vzz_axis": "towards a neighbouring P", "isotope": "45Sc", "quadrupole_coupling_size_MHz": 9.26, "highest_NQR_line_MHz": 1.98}, "P": {"Vzz_1e21_V_per_m2": 0.25, "asymmetry": 0.17}, "Te1": {"Vzz_1e21_V_per_m2": -7.22, "asymmetry": 0.8}, "Te2": {"Vzz_1e21_V_per_m2": -4.3, "asymmetry": 0.04}, "Te3": {"Vzz_1e21_V_per_m2": -4.83, "asymmetry": 0.21}}}, "ground_state": {"method": "r²SCAN", "program": "dft", "energy_above_hull_meV_per_atom": 13, "magnetic_order": "ferromagnetic", "kind_of_order_is_decided_in_this_method": false}, "notes_on_the_results": {"notes": ["At P, Te1, Te2 and Te3, a coarser mesh of k-points may change the gradient by up to a quarter, or by 0.04 × 10²¹ V/m² where it is small.", "The remaining notes are on the crystal's structure and ground state.", "The magnetic order is undecided, since no order with opposed spins was tried. DFT often gives a metal weak moments that the real one lacks, so this one's may not be real."]}, "run_times": {"this_property": ["r²SCAN single point with electric field gradients, 2 runs (12 atoms, spin-polarised): 37 s (288 k-points) and 2.1 min (9×9×9 k-mesh) on 16 vCPUs (AMD EPYC)."]}}